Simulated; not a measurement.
{"formula": "CuInO2", "space_group": "P6_3/mmc", "property": "point defect", "of": {"defect": "F on O's site"}, "method": {"name": "HSE06 supercell at one k-point, with the atoms held where r²SCAN left them after a search in PBEsol, and corrected for its size", "program": "VASP 6.6.1, with our DFT code for the band gap and the permittivities, and pydefect 0.10.1 for the correction"}, "notes": ["Charges from +1 to −1 were calculated, in a supercell of 72 atoms whose images lie 9.9 Å apart. There, at one mean-value k-point, away from Γ, VASP relaxed ten defect structures with PBEsol, and then, with r²SCAN, the best at each charge that the defect held. A relaxation stops, often at its first step in the second functional, once it is predicted to gain under 4 meV more in the first or 8 meV in the second, and that gain is counted. One that runs out of steps may have up to 50 meV left. The size correction (after Kumagai and Oba) uses a static permittivity of 6.7 to 9.0 by axis.", "Only the nearest neighbours are listed, so longer bonds may be left out.", "A shallow level's depth isn't the hybrid's own, since the model takes its mass and permittivity from the study in r²SCAN.", "The remaining notes are on the crystal's structure and ground state.", "r²SCAN binds monovalent Cu in oxides too weakly against divalent Cu and the metal, by about 0.1 eV for each Cu atom in our test against measurement. So it makes Cu₂O unstable against CuO and Cu, though the real one is stable.", "r²SCAN puts Cu's and Ag's filled d levels too high, so such a compound's gap is typically 0.8 to 1.5 eV too narrow, and can close."], "caution": "Some of these results are doubtful; see the notes after them.", "values": {"host_band_gap_eV": 1.68, "stable_charges": [1, 0], "transition_levels": [{"charges": "+1/0", "above_valence_band_eV": 1.58, "below_conduction_band_eV": 0.1, "kind": "shallow donor"}]}, "structure": {"cell": {"a": 3.307, "c": 11.545}, "sites": [["Cu", "2c", "1/3", "2/3", 0.25], ["In", "2a", 0, 0, 0], ["O", "4f", "1/3", "2/3", 0.0916]], "relaxed_in": "r²SCAN", "starting_structure": "a calculated one from the Open Quantum Materials Database"}, "ground_state": {"method": "r²SCAN", "program": "our DFT code", "energy_above_hull_meV_per_atom": 21, "magnetic_order": "none"}, "notes_on_the_results": {"notes": ["VASP then ran HSE06 on two of the defect's structures and on the perfect cell, with the atoms held. Those are the states that were stable in r²SCAN or might become so, and the hybrid hasn't tested any other charge. The valence-band top is the perfect cell's highest level, moved by r²SCAN's step from its k-point to the true top, and the gap of 1.7 eV is HSE06's by our DFT code.", "As the Fermi level rises through the gap, the defect's charge goes from +1 to 0. (+1/0) is shallow: no deeper state of its electron was found, and a hydrogen-like model with a calculated band mass of 0.5 free-electron masses binds it by roughly 0.1 eV. No negative state was found to be stable in the gap.", "Counting from the valence-band top, the study from r²SCAN's energies, in the same gap, has (+1/0) shallow, about 0.1 eV from the conduction-band bottom by a hydrogen-like model.", "At a charge of +1, it has 1 Cu at 1.89 Å and 3 In at 2.34 Å, where O had 1 Cu at 1.83 Å and 3 In at 2.18 Å.", "At a charge of −1 the extra electrons spread widely from each of the search's usual starting structures that settled in PBEsol, whose conduction band lies too low. So four distorted starting structures were relaxed again at a k-point where that band lies 1.10 eV higher. None gave a settled structure with those electrons localised in the gap. A DX centre isn't ruled out."], "on_the_method": {"known_error": "Twenty donors' levels were 0.13 eV from measured ones on average, but the eight deeper than 0.1 eV were 0.3 off and the worst 1.2."}}, "run_times": {"this_property": ["Our DFT code, r²SCAN single point (8 atoms, 98 k-points): 5 s on 4 vCPUs (AMD EPYC).", "Our DFT code, HSE06 single point with band energies (8 atoms, 192 k-points, bands at 2 k-points): 37 s on 16 vCPUs (AMD EPYC).", "Our DFT code, r²SCAN single point with band energies (8 atoms, 243 k-points, bands at 4 k-points): 5 s on 4 vCPUs (AMD EPYC).", "Our DFT code, r²SCAN DFPT Γ-point phonons, permittivity and Born charges with their ground state (8 atoms, 300 k-points, further k-points of its own for the field's response): 36 s on 16 vCPUs (AMD EPYC).", "pydefect, finite-size charge corrections, 10 runs: 2 to 3 s each on 4 vCPUs, summing to 21 s.", "Its runs, timed or not, include those on the perfect crystal, and the semilocal search for the defect's structures."]}}